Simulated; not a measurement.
{"formula": "ErVO4", "space_group": "I4_1/amd", "property": "the elastic constants, and the bulk, shear and Young's moduli", "method": {"name": "small strains, starting from the crystal as relaxed in PBE", "program": "our DFT code", "run_in": "PBE", "as_run": ["Our DFT code strained the relaxed crystal, in PBE."], "in_general": "The cell is strained slightly along each independent direction, its atoms are relaxed, and the elastic constants are read from the stresses, in the ground state's own method and magnetic order. The moduli are Hill's means for a dense polycrystal at 0 K. They say how a perfect crystal gives at first, and nothing of when it yields or breaks. Our DFT code, VASP or ABINIT gives the forces and stresses, and our own scripts fit the constants to them. Outside our DFT code they also relax the atoms, and they correct VASP's stress for its cutoff.", "caveats": ["Our PAW files hold the 4f electrons of Er in the core, as those of a trivalent ion, so its 4f moments and levels are left out unless a method treats that shell by name."]}, "notes": ["Our DFT code strained the relaxed crystal, in PBE."], "caution": "Some of these results are doubtful; see the notes after them.", "values": {"bulk_modulus_in_GPa": 133, "shear_modulus_in_GPa": 52, "Young's_modulus_in_GPa": 138}, "structure": {"origin_choice": 2, "cell": {"a": 7.134, "c": 6.272}, "sites": [["Er", "4a", 0, 0.75, 0.125], ["V", "4b", 0, 0.25, 0.375], ["O", "16h", 0, 0.0649, 0.1998]], "relaxed_in": "PBE", "starting_structure": "a measured one from the Crystallography Open Database"}, "notes_on_the_results": {"notes": ["Elastic constants in GPa (atoms relaxed under strains of about 1%, x along a and y in the plane of a and b): C₁₁ = 239, C₁₂ = 48.2, C₁₃ = 85.4, C₃₃ = 302, C₄₄ = 45.6, C₆₆ = 20.7.", "A polycrystal, by Hill's mean: bulk modulus 133 GPa, shear modulus 51.9 GPa, Young's modulus 138 GPa, Poisson's ratio 0.33. The crystal is so anisotropic that the mean is only a rough guide, since Reuss's and Voigt's bounds put the shear modulus between 43.9 and 59.8 GPa."]}, "run_times": {"this_calculation": ["Our DFT code, PBE relaxation in a fixed cell for the elastic constants, 4 runs (12 atoms, 5×5×5 k-mesh): from 11 s (4 steps) to 24 s (6 steps) on 4 vCPUs (AMD EPYC), summing to 70 s."]}}